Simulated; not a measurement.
{"formula": "TeSe", "space_group": "P1", "property": "point defect", "of": {"defect": "Se vacancy", "site": ["Se", "1a", 0.504, 0.23, 0.6816]}, "method": {"name": "DD-RSH-CAM supercell at one k-point, with the atoms held where r²SCAN+rVV10 left them after a search in PBEsol, and corrected for its size", "program": "VASP 6.6.1, with our DFT code for the band gap and the permittivities, our DFT code for the search for higher spins, and pydefect 0.10.1 for the correction", "known_error": "Seven anion vacancies' levels were 0.2 eV from measured ones on average."}, "notes": ["Charges from +2 to −2 were calculated, in a supercell of 48 atoms whose images lie 11.5 Å apart. There, at one mean-value k-point, away from Γ, VASP relaxed 17 defect structures with PBEsol, and then, with r²SCAN+rVV10, the best at each charge that the defect held. A relaxation stops, often at its first step in the second functional, once it is predicted to gain under 4 meV more in the first or 8 meV in the second, and that gain is counted. One that runs out of steps may have up to 50 meV left. The size correction (after Kumagai and Oba) uses a static permittivity of 19 to 31 by axis. Of three sites it is on the one that is lowest at a charge of 0, by 0.32 and 0.34 eV in PBEsol. Its other charges were started only there, and on another site its levels may differ.", "The remaining notes are on the crystal's structure and ground state.", "Without spin–orbit coupling, a narrow gap in r²SCAN+rVV10 of a compound of Sb, Te, Hg or Tl can be too wide as well as too narrow.", "With spin–orbit coupling a gap in r²SCAN+rVV10 is usually too narrow, so it needn't be nearer the real one than the gap without."], "caution": "Some of these results are doubtful; see the notes after them.", "structure": {"cell": {"a": 4.314, "b": 4.361, "c": 10.986, "alpha": 89.07, "beta": 89.46, "gamma": 61.12}, "sites": [["Te", "1a", 0, 0, 0], ["Te", "1a", 0.0043, 0.9924, 0.5149], ["Te", "1a", 0.7362, 0.7229, 0.336], ["Se", "1a", 0.5047, 0.2229, 0.1666], ["Se", "1a", 0.504, 0.23, 0.6816], ["Se", "1a", 0.7339, 0.7725, 0.8357]], "relaxed_in": "r²SCAN+rVV10", "starting_structure": "a calculated one from the Materials Project"}, "values": {"host_band_gap_eV": 0.89, "stable_charges": [2, 0, -1, -2], "further_charges_may_be_stable": true, "transition_levels": [{"charges": "+2/0", "above_valence_band_eV": null, "below_conduction_band_eV": null}, {"charges": "0/-1", "above_valence_band_eV": 0.41, "below_conduction_band_eV": 0.48}, {"charges": "-1/-2", "above_valence_band_eV": 0.62, "below_conduction_band_eV": 0.27}]}, "ground_state": {"method": "r²SCAN+rVV10", "program": "our DFT code", "energy_above_hull_meV_per_atom": 2, "magnetic_order": "none"}, "notes_on_the_results": {"notes": ["VASP then ran DD-RSH-CAM on five of the defect's structures and on the perfect cell, with the atoms held. Those are the states that were stable in r²SCAN or might become so, and the hybrid hasn't tested any other charge. The valence-band top is the perfect cell's highest level, moved by r²SCAN's step from its k-point to the true top, and the gap of 0.9 eV is DD-RSH-CAM's by our DFT code. These values leave out spin–orbit coupling, which narrows the ground state's gap by 0.14 eV. DD-RSH-CAM's share of exact exchange falls from 100% at short range to 5% at long range, which is the inverse of the crystal's electronic permittivity, and is half way between at 0.4 Å.", "As the Fermi level rises through the gap, the defect's charge goes from +2 to 0, then −1, then −2. A charge between +2 and 0 may be stable too. (0/−1) lies 0.41 eV above the valence-band top and 0.48 eV below the conduction-band bottom. (−1/−2) lies 0.62 eV above the valence-band top and 0.27 eV below the conduction-band bottom.", "At a charge of 0, its nearest Se (at first 2.42 Å away) moves about 0.7 Å outwards, and its nearest Te (at first 2.63 Å away) moves about 0.4 Å inwards. At a charge of −1, with one unpaired electron and 54% of the atoms' spin on one Se and one Te, its nearest Se (at first 2.42 Å away) moves by under 0.05 Å on average, and its nearest Te (at first 2.63 Å away) moves about 0.35 Å inwards. At a charge of −2, its nearest Se (at first 2.42 Å away) moves about 0.25 Å inwards, and its nearest Te (at first 2.63 Å away) moves about 0.3 Å inwards. At a charge of +2, its nearest Se (at first 2.42 Å away) moves about 0.8 Å outwards, and its nearest Te (at first 2.63 Å away) moves about 0.5 Å outwards.", "Where a closed shell's last filled and first empty orbitals lay close in energy and were at least partly localised, our DFT code relaxed it in r²SCAN+rVV10 both without spin and as a triplet. For the charge of 0, where they lay 0.58 eV apart, the triplet lies 0.28 eV higher than the closed shell once the spread carriers have moved with the band edges (0.09 eV higher before). So the spin at 0 is unsure in r²SCAN+rVV10. Our DFT code then ran DD-RSH-CAM on both spins, each held at its own structure in r²SCAN+rVV10. In DD-RSH-CAM the triplet at 0 is 0.13 eV higher than the closed shell. That is too near for DD-RSH-CAM to settle the spin. At the closed shell's structure instead, the triplet lies 0.54 eV higher than the closed shell. No state with opposed spins and no net moment was sought.", "That near the conduction-band bottom, and at so high a charge, (−1/−2) may not lie in the gap at all, given the error of the correction for the cell's size.", "The charge −1 is stable by only 0.11 eV, which is within this method's error, so it may not be stable at all.", "At one or more charges, the potentials at the distant atoms, on which the correction for the supercell's size is aligned, disagree among themselves. So that correction is unusually uncertain there, and the values that it's likeliest to spoil aren't given."]}, "run_times": {"this_property": ["Our DFT code, r²SCAN DFPT permittivity and Born charges with their ground state (6 atoms, 252 k-points, further k-points of its own for the field's response): 2.3 min on 16 vCPUs (AMD EPYC).", "Our DFT code, RPA@r²SCAN dielectric matrix at one q-point with its ground state (6 atoms, 4 k-points, 755 empty bands, 150 eV screening cutoff): 12 s on 16 vCPUs (AMD EPYC).", "Our DFT code, DD-RSH-CAM single point (6 atoms, 96 k-points): 3.1 min on 16 vCPUs (Intel Xeon).", "Our DFT code, DD-RSH-CAM's screened stand-in single point with band energies (6 atoms, 96 k-points, bands at 6 k-points): 5.6 min on 16 vCPUs (AMD EPYC).", "Our DFT code, r²SCAN single point, 2 runs (6 atoms): 10 s (50 k-points) and 26 s (252 k-points) on 4 vCPUs (Intel Xeon).", "Our DFT code, r²SCAN single point with band energies, 5 runs (6 atoms): from 14 s (140 k-points, bands at 15 k-points) to 56 s (140 k-points, bands at 370 k-points) on 4 vCPUs, summing to 2.3 min.", "Our DFT code, r²SCAN single point with band energies (6 atoms, 140 k-points, bands at 15 k-points): 5 s on 16 vCPUs (AMD EPYC).", "Our DFT code, HSE06 single point with band energies (6 atoms, 96 k-points, bands at 7 k-points): 4.0 min on 16 vCPUs (AMD EPYC).", "Our DFT code, r²SCAN DFPT Γ-point phonons, permittivity and Born charges with their ground state (6 atoms, 252 k-points, further k-points of its own for the field's response): 3.2 min on 16 vCPUs (AMD EPYC).", "pydefect, finite-size charge corrections, 20 runs: 2 to 3 s each on 4 vCPUs, summing to 46 s.", "Our DFT code, r²SCAN+rVV10 relaxation of a supercell's atoms, to compare its spins, 2 runs (47 atoms, 1 k-point): 81 s (3 steps) and 5.9 min (spin-polarised, 6 steps) on 4 vCPUs (Intel Xeon).", "Our DFT code, DD-RSH-CAM single point of a supercell, to compare its spins, 3 runs (47 atoms, 1 k-point): from 4.2 min to 12 min (both of those: spin-polarised) on 4 vCPUs (Intel Xeon), summing to 22 min.", "Its runs, timed or not, include those on the perfect crystal, and the semilocal search for the defect's structures."]}}